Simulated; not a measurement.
{"formula": "Mg3Ag2", "space_group": "I4/mmm", "property": "electric field gradients and quadrupole couplings", "method": {"name": "r²SCAN", "program": "dft", "known_error": "In our tests on 74 crystals, 83 quadrupole couplings of various elements lay typically 10% from the measured ones, and within 25% four times in five, though small ones can be far off."}, "notes": ["The gradients are for atoms at rest. Vzz is the tensor's principal value of largest size. A coupling is the size of eQVzz/h, for the isotope's tabulated quadrupole moment Q (Stone, IAEA, INDC(NDS)-0833, 2021). A site's number counts its element's sites in the structure's order."], "caution": "Some of these results are doubtful; see the notes after them.", "values": {"sites": {"Mg1": {"Vzz_1e21_V_per_m2": -0.03}, "Mg2": {"Vzz_1e21_V_per_m2": 0.15, "asymmetry": 0.0, "Vzz_axis": "along c", "isotope": "25Mg", "quadrupole_coupling_size_MHz": 0.711, "highest_NQR_line_MHz": 0.213}, "Ag": {"Vzz_1e21_V_per_m2": -0.25, "asymmetry": 0.0}}}, "structure": {"cell": {"a": 3.358, "c": 16.7}, "sites": [["Mg", "2a", 0, 0, 0], ["Mg", "4e", 0, 0, 0.19], ["Ag", "4e", 0, 0, 0.4022]], "relaxed_in": "r²SCAN", "starting_structure": "a calculated one from the Alexandria database"}, "ground_state": {"method": "r²SCAN", "program": "dft", "energy_above_hull_meV_per_atom": 6, "magnetic_order": "none"}, "notes_on_the_results": {"notes": ["At Mg1, a coarser mesh of k-points changes the gradient by 88%.", "At Mg2, a coarser mesh of k-points changes the gradient by 8%.", "At Ag, a coarser mesh of k-points may change the gradient by up to a quarter, or by 0.04 × 10²¹ V/m² where it is small.", "At Mg1 the asymmetry comes out as 0.00, with Vzz along c (towards a neighbouring Mg), and 25Mg's coupling and highest NQR line as 0.163 and 0.049 MHz. Only Vzz is given as a value, and it shows only that the gradient is near zero, since in a metal so small a one may be mostly the k-mesh's noise."]}, "run_times": {"this_property": ["r²SCAN single point with electric field gradients, 2 runs (5 atoms): 17 s (2,048 k-points) and 24 s (4,608 k-points) on 4 vCPUs (AMD EPYC)."]}}